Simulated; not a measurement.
{"formula": "TiIrGe", "space_group": "Pnma", "property": "plasma frequency and Fermi velocity", "method": {"name": "r²SCAN", "program": "The DFT code and BoltzTraP2 26.3.1", "known_error": "In our tests on 28 metals, its plasma frequencies missed the measured ones by 13% in the median and were mostly too high, most of all in the magnets Fe and FeSn, at 1.7 and 2.6 times the measured."}, "notes": ["BoltzTraP2 interpolated the bands from 495 irreducible k-points. The sums over the Fermi surface are at 300 K, without spin–orbit coupling. The plasma frequency is Drude's, unscreened. All electrons are taken to have one mean free path λ, which isn't calculated. Correlations that make electrons heavier are left out."], "structure": {"cell": {"a": 6.295, "b": 3.943, "c": 7.363}, "sites": [["Ti", "4c", 0.0273, 0.25, 0.188], ["Ir", "4c", 0.1535, 0.25, 0.5612], ["Ge", "4c", 0.2598, 0.25, 0.8791]], "relaxed_in": "r²SCAN", "starting_structure": "a calculated one from the Materials Project"}, "values": {"plasma_frequency_eV": 2.62, "rms_fermi_velocity_1e5_m_per_s": 2.26, "resistivity_times_mean_free_path_1e-16_ohm_m2": 17.1, "lowest_plasma_frequency_eV": 2.26, "highest_plasma_frequency_eV": 3.12, "resistivity_times_mean_free_path_along_best_axis_1e-16_ohm_m2": 12.8, "resistivity_times_mean_free_path_along_worst_axis_1e-16_ohm_m2": 22.6}, "ground_state": {"method": "r²SCAN", "program": "dft", "energy_above_hull_meV_per_atom": 0, "magnetic_order": "none"}, "notes_on_the_results": {"notes": ["The plasma frequency is 3.12 eV along c, 2.39 along b and 2.26 along a, with a root mean square of 2.62.", "The resistivity times λ is 12.8 × 10⁻¹⁶ Ω m² along c, 19.0 along b and 22.6 along a, with a harmonic mean of 17.1."]}, "run_times": {"this_property": ["r²SCAN single point with band energies, 5 runs (12 atoms, 240 k-points): from 7 s (bands at 84 k-points) to 18 s (bands at 495 k-points) on 16 vCPUs (AMD EPYC), summing to 71 s.", "BoltzTraP2, band interpolation and Boltzmann transport, 3 runs (12 atoms): from 3 s (6 bands, 84 irreducible k-points) to 4 s (7 bands, 495 irreducible k-points) on 4 vCPUs (AMD EPYC), summing to 10 s.", "Together these used 20 vCPU-minutes."]}}